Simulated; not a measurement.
{"formula": "TiAl2Si", "space_group": "I4/mmm", "property": "relaxed structure and formation energy", "method": {"name": "r²SCAN", "program": "dft", "known_error": "On alloys and other crystals with few anions or none in our tests, it missed measured formation enthalpies by 0.05 eV per atom and volumes by 1.5% on average. Its competing phases and elements may have used any of our builds. Put on one zero, their energies agreed within 0.13 meV per atom in nine of ten, but about one magnetic run in fifty ended in another state."}, "notes": ["A learned potential took the relaxation's first steps, and DFT finished it. No distortion of lower symmetry was looked for, except any that an order of spins or orbitals brings, so the crystal may be unstable against one.", "The hull is built from a list of measured and predicted phases of these elements, in the same method. Most of those were relaxed by a learned potential and then loosely by DFT, which in a few left the potential's cell as it was.", "In our tests the cohesive energies of 22 transition metals missed by 0.4 eV per atom on average, and a compound carries its elements' errors in proportion.", "The states at the Fermi level are averaged over about 0.1 eV.", "The formation energy is relative to ω-Ti (lower in r²SCAN than its usual form), fcc Al and diamond Si.", "Our list of phases has no other structure of this formula, so none was compared."], "values": {"formation_energy_eV_per_atom": -0.408, "energy_above_hull_meV_per_atom": 28, "cohesive_energy_eV_per_atom": 4.54, "band_gap_eV": 0.0, "states_at_fermi_level_per_eV_per_atom": 0.45, "unenhanced_sommerfeld_coefficient_mJ_per_K2_per_mol_of_atoms": 1.05, "density_g_per_cm3": 3.64, "volume_Å3_per_atom": 14.82, "magnetic_order": "none", "dimensions_of_bonding": 3, "is_polar": false, "nearest_neighbours_Å": {"Al–Al": 2.63, "Ti–Si": 2.63}, "neighbours": {"Ti": "4 Si at 2.63 Å and 8 Al at 2.83 Å [cuboctahedron]", "Al": "4 Al at 2.63 Å, 4 Ti at 2.83 Å and 4 Si at 2.83 Å [cuboctahedron]", "Si": "4 Ti at 2.63 Å and 8 Al at 2.83 Å [cuboctahedron]"}, "shortest_distances_of_other_pairs_Å": {"Ti–Ti": 3.72, "Si–Si": 3.72}, "lowest_mixture_of_other_formulas": [{"formula": "Ti2Al5Si", "space_group": "P-4m2", "share_of_atoms": 0.778, "formation_energy_eV_per_atom": -0.441, "structure_is_from": "our own calculations"}, {"formula": "Ti4AlSi7", "space_group": "I-4m2", "share_of_atoms": 0.167, "formation_energy_eV_per_atom": -0.558, "structure_is_by_analogy": true}, {"formula": "Si", "share_of_atoms": 0.056}], "energy_above_that_mixture_meV_per_atom": 28}, "structure": {"cell": {"a": 3.723, "c": 8.553}, "sites": [["Ti", "2a", 0, 0, 0], ["Al", "4d", 0, 0.5, 0.25], ["Si", "2b", 0, 0, 0.5]], "relaxed_in": "r²SCAN", "before_relaxation": {"source": "a calculated one from the Alexandria database", "space_group": "I4/mmm", "cell": {"a": 3.741, "c": 8.614}, "sites": [["Ti", "2a", 0, 0, 0], ["Al", "4d", 0, 0.5, 0.25], ["Si", "2b", 0, 0, 0.5]]}}, "notes_on_the_results": {"notes": ["The relaxed crystal is itself among the listed phases, one from Alexandria.", "No lower state came from starting with parallel or opposed spins."]}, "run_times": {"relaxation_and_ground_state": ["The learned potential PET-MAD, first guess at the structure, which DFT may not use (4 atoms): 12 s on 4 vCPUs (Intel Xeon).", "r²SCAN single point, 7 runs: from 2 s (4 atoms, 512 k-points, spin-polarised, light settings) to 9 s (8 atoms, 256 k-points, spin-polarised, light settings) on 4 vCPUs, summing to 31 s.", "r²SCAN relaxation, 2 runs (4 atoms): 6 s (600 k-points, 4 steps) and 47 s (3,888 k-points, 5 steps) on 4 vCPUs.", "r²SCAN single point with band energies (4 atoms, 864 k-points, bands at 336 k-points): 5 s on 4 vCPUs (Intel Xeon 6975P-C).", "Together these used 6.7 vCPU-minutes."]}}